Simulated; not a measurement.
{"material": "amorphous Si₀.₆Hf₀.₄O₂ on GaN", "family": "amorphous insulators on GaN and silicon carbide", "design": {"channel": "GaN", "host": "Si", "guest": "Hf", "share": 0.4, "nitrogen": 0}, "what": "one cell of amorphous Si₀.₆Hf₀.₄O₂", "formula": "Hf14O70Si21", "method": "Quenched from the melt with the learned potential PET-MAD, which also gave the vibrations, and relaxed with its cell in r²SCAN (our DFT code). The gap with vibrations is from one snapshot, so its difference from the gap at rest is noisy. A gap is at Γ. It passes over one filled level for every 20 anions, and up to as many empty ones that are spread over fewer than ten atoms. The optical permittivity is from r²SCAN in VASP.", "check_against_measurements": {"summary": "Barriers for holes were compared with 18 photoemission values from three groups, mostly of simple oxides on GaN. A change of insulator within one group's values was 0.63 eV off, against 1.03 eV for predicting no change, but among the metal oxides alone it was hardly better than predicting no change. Barriers for electrons failed the same check (1.6 eV off, no better than no change), and oxynitrides, the interface's own dipole and the other properties are unchecked.", "properties": {"barrier for holes": {"bar": "missed, with an error in a change of 0.63 eV, where 0.5 was allowed and predicting no change gives 1.03", "least_change_taken_as_resolved": "0.65 eV"}}, "failed": {"barrier for electrons": "an error in a change of 1.63 eV, against a bar of 0.50 and 1.60 for predicting no change"}}, "known_limit": "Against 12 measured cases on GaN and SiC, ten of this method's conduction edges were within about 0.8 eV, as often high as low. MgO's was about 3 eV too low, and that of an oxide of Al and Ti 1.5 eV too high. So a change in the barrier for electrons between insulators was no better than predicting none.", "caveats": ["By our own rule, a cell is partly crystallised if its cations' strongest Bragg peak is over half a perfect crystal's. Glassy ones have 0.15 to 0.4 of it, and some lie between.", "The hybrid's gaps of these glasses can miss those of real films by about 2 eV either way. Silica's is 9.9 eV against a measured 8.9 (Afanas'ev and Stesmans, 2000), and MgO's barriers on GaN are 2.3 eV for holes and 0.1 for electrons, against a measured 1.2 and 2.8 (Supardan and colleagues, 2019)."], "quench_ps": 13.8, "partly_crystallised": false, "density_g_cm3": 4.577, "optical_permittivity_zz": 2.657, "gap_ev": {"r2scan": 5.285, "hse06": 6.443, "dielectric_dependent_pbe0": 8.482, "dielectric_dependent_pbe0_with_vibrations": 8.286}, "cations": {"Hf": {"anions_around": 6.143, "median_bond_angstrom": 2.108}, "Si": {"anions_around": 4.0, "median_bond_angstrom": 1.621}}, "largest_force_left_ev_angstrom": 0.045, "structure_from_learned_potential": {"lattice_angstrom": [[11.727, 0.0, 0.0], [0.0, 11.727, 0.0], [0.0, 0.0, 11.727]], "sites_fractional": [["Hf", 0.4361, 0.7466, 0.7805], ["O", 0.1493, 0.8103, 0.8807], ["O", 0.5558, 0.3013, 0.6547], ["Hf", 0.9918, 0.1782, 0.3974], ["O", 0.5598, 0.6737, 0.8649], ["O", 0.365, 0.3172, 0.9357], ["O", 0.9251, 0.6559, 0.2734], ["O", 0.8966, 0.2461, 0.2775], ["O", 0.4816, 0.9663, 0.1311], ["O", 0.9411, 0.5299, 0.9082], ["O", 0.2174, 0.1637, 0.0411], ["O", 0.4217, 0.7501, 0.2159], ["O", 0.3193, 0.3198, 0.258], ["O", 0.9495, 0.1082, 0.7961], ["Si", 0.4598, 0.2245, 0.9653], ["Hf", 0.6037, 0.697, 0.5067], ["Si", 0.4708, 0.6388, 0.2766], ["O", 0.9641, 0.5085, 0.4496], ["Hf", 0.7738, 0.6022, 0.2274], ["Si", 0.781, 0.3144, 0.247], ["O", 0.1009, 0.0024, 0.6818], ["Hf", 0.8236, 0.9358, 0.472], ["Si", 0.4344, 0.0351, 0.7781], ["O", 0.3402, 0.392, 0.678], ["O", 0.9084, 0.3156, 0.7562], ["O", 0.773, 0.0806, 0.4044], ["O", 0.9446, 0.2072, 0.5573], ["Si", 0.7013, 0.2186, 0.0126], ["O", 0.4276, 0.113, 0.8897], ["O", 0.1045, 0.1025, 0.2732], ["O", 0.3241, 0.0422, 0.6946], ["O", 0.8635, 0.8566, 0.328], ["Si", 0.61, 0.1714, 0.6342], ["Hf", 0.1555, 0.9612, 0.3769], ["O", 0.8782, 0.9639, 0.6287], ["Si", 0.8484, 0.2586, 0.6373], ["O", 0.1938, 0.5018, 0.2996], ["O", 0.7861, 0.6847, 0.8579], ["O", 0.794, 0.6085, 0.065], ["Si", 0.2893, 0.449, 0.2169], ["Hf", 0.0077, 0.4932, 0.7598], ["O", 0.2552, 0.7803, 0.6747], ["Hf", 0.2002, 0.3213, 0.9793], ["Si", 0.8727, 0.6399, 0.9565], ["Si", 0.5483, 0.0845, 0.1454], ["Si", 0.6737, 0.6266, 0.8066], ["O", 0.0844, 0.8055, 0.3625], ["Si", 0.4455, 0.3681, 0.5908], ["O", 0.9962, 0.0086, 0.4338], ["O", 0.3909, 0.2926, 0.4905], ["Si", 0.2037, 0.0859, 0.6443], ["Si", 0.0246, 0.8486, 0.9275], ["Hf", 0.1344, 0.0462, 0.1142], ["Si", 0.2095, 0.3526, 0.7003], ["O", 0.737, 0.3011, 0.1168], ["O", 0.451, 0.6638, 0.4148], ["O", 0.9595, 0.7427, 0.9874], ["O", 0.9175, 0.7217, 0.4908], ["O", 0.8824, 0.5501, 0.6526], ["O", 0.4484, 0.9056, 0.8184], ["O", 0.7967, 0.4478, 0.266], ["O", 0.7417, 0.578, 0.4835], ["O", 0.0373, 0.9538, 0.0158], ["O", 0.0298, 0.265, 0.9482], ["O", 0.7827, 0.357, 0.5692], ["O", 0.4661, 0.1871, 0.1004], ["O", 0.3, 0.8591, 0.4118], ["O", 0.3285, 0.0612, 0.3221], ["Si", 0.8792, 0.5903, 0.5196], ["O", 0.5451, 0.0757, 0.7054], ["O", 0.6815, 0.2737, 0.3352], ["O", 0.1146, 0.4156, 0.6207], ["O", 0.5757, 0.0877, 0.2826], ["O", 0.1926, 0.2161, 0.6919], ["O", 0.4656, 0.738, 0.6113], ["O", 0.2305, 0.4386, 0.0922], ["O", 0.1301, 0.2909, 0.4123], ["O", 0.5921, 0.2637, 0.9392], ["O", 0.6813, 0.4879, 0.7971], ["O", 0.8091, 0.2069, 0.9304], ["O", 0.6114, 0.6372, 0.2793], ["O", 0.6622, 0.6523, 0.6672], ["O", 0.307, 0.6612, 0.8428], ["Hf", 0.314, 0.7275, 0.5187], ["Si", 0.6544, 0.1467, 0.3796], ["O", 0.216, 0.9198, 0.1928], ["O", 0.6767, 0.8402, 0.4853], ["O", 0.5184, 0.4836, 0.5628], ["O", 0.9545, 0.8879, 0.8164], ["Hf", 0.2879, 0.2139, 0.3808], ["O", 0.6656, 0.0962, 0.0711], ["Si", 0.1946, 0.7193, 0.7865], ["Hf", 0.1246, 0.4692, 0.4477], ["Si", 0.9297, 0.2232, 0.8677], ["Hf", 0.3755, 0.9084, 0.2463], ["O", 0.2052, 0.0863, 0.5044], ["O", 0.7431, 0.1728, 0.6716], ["O", 0.4077, 0.5255, 0.2287], ["O", 0.1618, 0.3999, 0.8225], ["Hf", 0.678, 0.4693, 0.6306], ["O", 0.2207, 0.5943, 0.5091], ["O", 0.0951, 0.6331, 0.7495], ["Si", 0.9561, 0.7596, 0.3565], ["Si", 0.9688, 0.991, 0.7266], ["O", 0.5878, 0.1459, 0.5003]]}, "structure_after_r2scan": {"lattice_angstrom": [[11.566, -0.511, -0.223], [-0.511, 11.696, -0.19], [-0.223, -0.19, 11.317]], "sites_fractional": [["Hf", 0.4311, 0.7497, 0.7956], ["O", 0.154, 0.8165, 0.8853], ["O", 0.5667, 0.2945, 0.6357], ["Hf", 0.9795, 0.1664, 0.3518], ["O", 0.5521, 0.6775, 0.8807], ["O", 0.37, 0.3428, 0.9172], ["O", 0.9783, 0.598, 0.3619], ["O", 0.8724, 0.2316, 0.2433], ["O", 0.3926, 0.9996, 0.0933], ["O", 0.9405, 0.5389, 0.9485], ["O", 0.2042, 0.1971, 0.0305], ["O", 0.4698, 0.785, 0.226], ["O", 0.3147, 0.3493, 0.2483], ["O", 0.9605, 0.1125, 0.7978], ["Si", 0.4517, 0.2446, 0.943], ["Hf", 0.5949, 0.6779, 0.5218], ["Si", 0.4837, 0.6605, 0.2804], ["O", 0.9879, 0.4805, 0.5573], ["Hf", 0.7947, 0.6017, 0.2969], ["Si", 0.7631, 0.3071, 0.2341], ["O", 0.0974, 0.003, 0.674], ["Hf", 0.8224, 0.9205, 0.4606], ["Si", 0.4252, 0.0351, 0.7713], ["O", 0.3728, 0.3915, 0.6788], ["O", 0.8975, 0.3086, 0.7329], ["O", 0.7491, 0.0442, 0.3726], ["O", 0.9338, 0.205, 0.5173], ["Si", 0.6863, 0.2159, 0.9896], ["O", 0.3986, 0.1262, 0.8741], ["O", 0.1089, 0.0971, 0.2526], ["O", 0.3211, 0.0294, 0.671], ["O", 0.8761, 0.7757, 0.3691], ["Si", 0.6032, 0.1607, 0.6135], ["Hf", 0.1568, 0.965, 0.3693], ["O", 0.8742, 0.9586, 0.6237], ["Si", 0.8424, 0.2564, 0.6001], ["O", 0.1965, 0.5268, 0.2883], ["O", 0.7741, 0.6742, 0.9102], ["O", 0.828, 0.6287, 0.1328], ["Si", 0.2876, 0.4753, 0.2036], ["Hf", 0.9965, 0.4786, 0.8002], ["O", 0.2542, 0.7764, 0.6858], ["Hf", 0.2032, 0.3414, 0.9531], ["Si", 0.8786, 0.6481, 0.0021], ["Si", 0.5073, 0.0908, 0.1123], ["Si", 0.6627, 0.6208, 0.8323], ["O", 0.1149, 0.8018, 0.4253], ["Si", 0.4602, 0.3663, 0.5755], ["O", 0.9821, 0.9915, 0.3968], ["O", 0.4016, 0.2878, 0.4702], ["Si", 0.2047, 0.0893, 0.637], ["Si", 0.0383, 0.8607, 0.9392], ["Hf", 0.2089, 0.0553, 0.1145], ["Si", 0.2339, 0.3515, 0.672], ["O", 0.7186, 0.3072, 0.0973], ["O", 0.4371, 0.6731, 0.4155], ["O", 0.9689, 0.7625, 0.012], ["O", 0.9634, 0.7063, 0.5662], ["O", 0.8571, 0.5407, 0.708], ["O", 0.4439, 0.9148, 0.8279], ["O", 0.7864, 0.4364, 0.2836], ["O", 0.7713, 0.5787, 0.5018], ["O", 0.082, 0.9715, 0.0214], ["O", 0.0158, 0.3193, 0.9174], ["O", 0.7741, 0.3568, 0.5492], ["O", 0.4611, 0.2146, 0.0856], ["O", 0.3241, 0.8926, 0.4245], ["O", 0.3166, 0.0912, 0.2944], ["Si", 0.8992, 0.5779, 0.5766], ["O", 0.5418, 0.0782, 0.7053], ["O", 0.662, 0.2414, 0.3105], ["O", 0.1939, 0.3682, 0.5378], ["O", 0.5431, 0.0514, 0.2514], ["O", 0.2108, 0.2149, 0.7023], ["O", 0.4601, 0.73, 0.623], ["O", 0.2281, 0.4621, 0.071], ["O", 0.0977, 0.3007, 0.3518], ["O", 0.5867, 0.264, 0.9055], ["O", 0.6557, 0.4812, 0.8176], ["O", 0.8012, 0.199, 0.9177], ["O", 0.6203, 0.6366, 0.3181], ["O", 0.6648, 0.6472, 0.6878], ["O", 0.2991, 0.6617, 0.8618], ["Hf", 0.3043, 0.7421, 0.5199], ["Si", 0.6361, 0.1141, 0.3561], ["O", 0.2189, 0.8998, 0.2146], ["O", 0.6765, 0.8234, 0.4915], ["O", 0.5396, 0.4846, 0.5479], ["O", 0.957, 0.8939, 0.8273], ["Hf", 0.2646, 0.2393, 0.3648], ["O", 0.6287, 0.093, 0.0422], ["Si", 0.1893, 0.7153, 0.7979], ["Hf", 0.1102, 0.4754, 0.4292], ["Si", 0.9197, 0.2285, 0.8511], ["Hf", 0.3877, 0.9223, 0.2646], ["O", 0.1951, 0.1029, 0.4932], ["O", 0.7413, 0.1586, 0.6367], ["O", 0.4111, 0.5574, 0.2056], ["O", 0.1663, 0.4116, 0.7781], ["Hf", 0.6893, 0.4632, 0.6482], ["O", 0.2088, 0.6017, 0.5118], ["O", 0.0825, 0.6228, 0.7669], ["Si", 0.9937, 0.7252, 0.4275], ["Si", 0.9693, 0.9899, 0.729], ["O", 0.5681, 0.1157, 0.4784]]}, "run_times": ["r²SCAN and HSE06 on the channel's crystal in our DFT code (4 atoms): 11 s on 16 vCPUs (Intel Xeon).", "melt, quench and vibrations of the glass with PET-MAD, 6 runs (105 atoms): 2,410 to 2,754 s each on 4 vCPUs (AMD EPYC).", "r²SCAN relaxation of the glass in our DFT code, 6 runs (105 atoms): 123 to 707 s each on 16 vCPUs (AMD EPYC, Intel Xeon).", "levels of the glass in our DFT code, once with HSE06 and twice with dielectric-dependent PBE0, 6 runs (105 atoms): 325 to 522 s each on 16 vCPUs (AMD EPYC).", "melt and quench of the insulator on the channel with PET-MAD, 10 runs (291 atoms): 1,073 to 6,388 s each on 16 vCPUs (AMD EPYC, Intel Xeon).", "r²SCAN relaxation of the stack in our DFT code, 10 runs (381 atoms): 471 to 1,426 s each on 16 vCPUs (AMD EPYC, Intel Xeon)."]}